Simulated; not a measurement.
{"formula": "Gd2O2S", "space_group": "P-3m1", "property": "lattice thermal conductivity", "of": {"temperature_K": 600}, "method": {"name": "the phonons' Boltzmann equation with three-phonon, four-phonon and isotope scattering but none by spins, and wave-like tunnelling between branches, on forces from r²SCAN", "program": "The DFT code, phono3py 4.13 and FourPhonon 1.3, with our own scripts for the force constants", "known_error": "In our test of r²SCAN near 300 K on 44 crystals that are bonded in three dimensions, it lay typically 13% above single crystals' measured values and 50% above polycrystals', and one in ten was off by a factor of 2. None of those was a metal or a magnet, or held hydrogen."}, "notes": ["The conductivity is a mean over directions, for the perfect lattice as it is at 0 K, whether or not that survives to this temperature.", "The force constants were fitted to the forces in 68 randomly displaced supercells, with Born charges found by perturbation theory with PBEsol, on the crystal as relaxed in that.", "The strongest bonds set the cubic forces' share, which says little of a loosely held atom.", "The carriers' medians are weighted by the heat that each mode carries, and that of the free path needn't be the product of the other two. These medians follow whichever modes still carry the heat, so more scattering can raise them.", "Branches are counted from the lowest at each wavevector.", "The phonons' mesh has 2,601 wavevectors, and a listed mode's share of the heat is that of all its equivalent wavevectors together. The modes nearest Γ also stand for the longer waves that the mesh misses, so their shares, and those of the lowest frequencies, depend on the mesh.", "Tunnelling between branches is in the conductivity, and is left out of the shares of the heat and of the medians.", "The heat capacity and the diffusivity too are the vibrations' alone.", "Wavevectors q are in the reciprocal axes of the conventional cell.", "The remaining notes are on the crystal's structure and ground state.", "The gap in r²SCAN is typically 20 to 30% too narrow, by our tests.", "r²SCAN can choose the wrong magnetic order, or give one to a crystal that really has none."], "structure": {"cell": {"a": 3.854, "c": 6.67}, "sites": [["Gd", "2d", "1/3", "2/3", 0.2816], ["O", "2d", "1/3", "2/3", 0.6288], ["S", "1a", 0, 0, 0]], "relaxed_in": "r²SCAN", "starting_structure": "a measured one from the Crystallography Open Database"}, "values": {"conductivity_W_per_m_K": 6.6, "conductivity_by_axis_W_per_m_K": {"a": 7.3, "b": 7.3, "c": 5.2}, "isotopically_pure_conductivity_W_per_m_K": 6.6, "conductivity_in_100_nm_grains_W_per_m_K": 4.5, "conductivity_by_axis_within_one_100_nm_grain_W_per_m_K": {"a": 5.2, "b": 5.2, "c": 2.9}, "frequency_below_which_heat_is_carried_in_100_nm_grains_cm-1": {"50%": 83, "90%": 172}, "percent_of_heat_by_the_lowest_three_branches_in_100_nm_grains": 75, "lattice_thermal_diffusivity_mm2_per_s": 2.8, "isochoric_heat_capacity_MJ_per_m3_K": 2.32, "heat_carriers": {"median_free_path_nm": 29, "median_speed_km_per_s": 2.6, "median_lifetime_ps": 11, "percent_of_heat_capacity_that_carries_half_the_heat": 1.5}, "frequency_below_which_heat_is_carried_cm-1": {"50%": 67, "90%": 145}, "percent_of_heat_by_frequency_cm-1": {"0 to 25": 7, "25 to 50": 30, "50 to 75": 19, "75 to 100": 20, "100 to 125": 10, "125 to 150": 5, "150 to 175": 3, "175 to 200": 1, "200 to 225": 1, "over 225": 5}, "percent_of_heat_by_branch": {"1": 29, "2": 23, "3": 31, "4": 5, "5": 5, "6": 2, "7 to 15": 5}, "modes_that_carry_the_most_heat": [{"branch": 3, "at": "q = (1/17, 0, 0)", "equivalent_wavevectors": 6, "frequency_cm-1": 31, "speed_km_per_s": 5.2, "lifetime_ps": 67, "percent_of_heat": 5.7}, {"branch": 3, "at": "q = (0, 0, 1/9)", "equivalent_wavevectors": 2, "frequency_cm-1": 28, "speed_km_per_s": 5.0, "lifetime_ps": 170, "percent_of_heat": 4.8}, {"branch": 3, "at": "q = (1/17, 0, 1/9)", "equivalent_wavevectors": 6, "frequency_cm-1": 43, "speed_km_per_s": 5.2, "lifetime_ps": 39, "percent_of_heat": 2.9}, {"branch": 1, "at": "q = (0, 1/17, 1/9)", "equivalent_wavevectors": 6, "frequency_cm-1": 23, "speed_km_per_s": 2.8, "lifetime_ps": 95, "percent_of_heat": 2.1}, {"branch": 3, "at": "q = (0, 1/17, 1/9)", "equivalent_wavevectors": 6, "frequency_cm-1": 43, "speed_km_per_s": 5.1, "lifetime_ps": 23, "percent_of_heat": 1.6}, {"branch": 1, "at": "q = (1/17, 0, 0)", "equivalent_wavevectors": 6, "frequency_cm-1": 16, "speed_km_per_s": 2.7, "lifetime_ps": 61, "percent_of_heat": 1.4}, {"branch": 3, "at": "q = (1/17, 1/17, 1/9)", "equivalent_wavevectors": 12, "frequency_cm-1": 61, "speed_km_per_s": 4.8, "lifetime_ps": 12, "percent_of_heat": 1.3}, {"branch": 1, "at": "q = (1/17, 0, 1/9)", "equivalent_wavevectors": 6, "frequency_cm-1": 23, "speed_km_per_s": 2.8, "lifetime_ps": 55, "percent_of_heat": 1.2}], "heat_capacity_weighted_anharmonic_linewidth_percent_of_frequency": 2.7, "cubic_forces_at_classical_thermal_displacements_percent_of_harmonic": 21, "four_phonon_percent_of_heat_carrying_phonons_scattering": 9, "tunnelling_percent_of_conductivity": 2}, "ground_state": {"method": "r²SCAN", "program": "dft", "energy_above_hull_meV_per_atom": 0, "magnetic_order": "antiferromagnetic"}, "notes_on_the_results": {"notes": ["The forces are those of the antiferromagnetic state that was calculated, at 0 K. Its spins then have less symmetry than the crystal, so the fit averages the force constants over their domains, and misses the harmonic forces by 1.0%. Heat that the spins carry is left out, and so is their scattering of phonons. That scattering would lower the lattice's part, above all where the spins are disordered. In our test at 300 K, MnF₂, MnO and MnTe, and NiO and Fe₂O₃ with a U, came out at 0.7 to 1.4 times their measured conductivities, but Cr₂O₃ at 3.4 times.", "The conductivity would be 11% higher without four-phonon scattering, and 2% lower in the relaxation-time approximation.", "Our own correction for the longest sound waves, which phono3py's mesh samples poorly, gives 9% of the conductivity.", "The grains' walls are taken to scatter every phonon. The conductivity in grains includes 0.16 W/(m K) of tunnelling, which was calculated again with the walls' scattering added to the modes' widths. The values by axis within one grain include tunnelling.", "By the fitted force constants, the lowest optical mode at Γ is 105 cm⁻¹, moving the atoms mostly perpendicular to c, with 98% of its kinetic energy on Gd; and the lowest mode of the waves that double the cell, at A, is 61 cm⁻¹, moving the atoms mostly perpendicular to c, with 93% of its kinetic energy on Gd. A mode can be low because its atoms are heavy, so these shares needn't show which atom is held most loosely.", "A separate calculation of its harmonic spectrum, by frozen waves, found no imaginary mode at its own wavevectors."]}, "run_times": {"this_property": ["Drawing of randomly displaced supercells: 1 s on 4 vCPUs (AMD EPYC).", "r²SCAN single point, 50 runs (spin-polarised): from 15 s (50 atoms, 4 k-points) to 32 s (50 atoms, 2×2×2 k-mesh) on 16 vCPUs, summing to 17 min.", "r²SCAN single point, 22 runs (spin-polarised): from 18 s (50 atoms, 2 k-points) to 45 s (30 atoms, 2×2×2 k-mesh) on 4 vCPUs (AMD EPYC), summing to 12 min.", "PBEsol single point, 2 runs (10 atoms, spin-polarised): 11 s (48 k-points) and 21 s (240 k-points) on 4 vCPUs (AMD EPYC).", "PBEsol relaxation (10 atoms, 48 k-points, spin-polarised, 6 steps): 17 s on 4 vCPUs (AMD EPYC).", "PBEsol single point with band energies (10 atoms, 240 k-points, bands at 112 k-points, spin-polarised): 15 s on 16 vCPUs (AMD EPYC).", "PBEsol single point with band energies (10 atoms, 240 k-points, bands at 11 k-points, spin-polarised): 24 s on 4 vCPUs (AMD EPYC).", "PBEsol DFPT permittivity and Born charges with their ground state (10 atoms, 80 k-points, further k-points of its own for the field's response, spin-polarised): 18 s on 16 vCPUs (AMD EPYC).", "phono3py and FourPhonon, phonon Boltzmann transport with three-phonon scattering and randomly sampled four-phonon processes, after a fit of force constants to given forces (5 atoms, 2,601 three-phonon q-points): 2.1 min on 16 vCPUs (AMD EPYC).", "Together these used 6.2 vCPU-hours."]}}